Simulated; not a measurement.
{"conductor": "TiSi2 (C54)", "space_group": "Fddd", "boundary": "(011) twin boundary", "disorientation_deg": 88, "guest": "S in place of Si", "series": ["The resistance that guests add to the (011) twin boundary of TiSi2 (C54)", "The resistance that S adds to conductors' grain boundaries"], "method": "Landauer transmission at zero bias between two semi-infinite perfect crystals, from plane-wave PAW DFT in our DFT code, in r²SCAN, PBEsol and LAK (the meta-GGA of Lebeda, Aschebrock and Kümmel), all on one structure. The junction's potential comes from a slab of 98 atoms, with about 15 Å or more of each crystal, k-points that span 38 Å or more, a Gaussian smearing of 0.1 eV and no search for lower electronic states. Each crystal's potential comes from a bulk run of its own. The plane waves fade out smoothly around 360 eV in r²SCAN, 330 eV in PBEsol and 570 eV in LAK. The conductance per area, G, is averaged over the electrons' energies at 300 K, with the atoms at rest, and is summed over 1,270 inequivalent k-points in r²SCAN, which the program refined. With G₁ and G₂ the perfect crystals' ballistic conductances, the specific resistance is 1/G − (1/G₁ + 1/G₂)/2, a formula that takes the arriving electrons' directions to be randomised. 1 fΩ m² is 10⁻¹⁵ Ω m². Those sizes and methods are of the cell with 3.53 guests per nm². The clean boundary has the same cutoffs, in its own repeat.", "structure_found_by": "The clean boundary is flat, ordered and at 0 K. 1,394 trials on interatomic potentials, ranked by the learned potential PET-MAD, proposed its forms, at the crystal's own composition. r²SCAN relaxed the best in a periodic bicrystal, whose boundaries are about 12 Å apart, and this is the lowest that ended soundly, or the simplest that ties with it. It was then set between two perfect crystals at r²SCAN's lattice, which were held at the offset of that bicrystal's grains, and r²SCAN relaxed the 19 Å between them again, in a slab with about 7 Å or more of each. At 0.88 guests per nm², a learned potential proposed the guest's sites, r²SCAN relaxed 2 of them, and the lowest sound one was taken. Each denser cell starts from that site in a smaller repeat, with no new search, so it needn't be the lowest form at its coverage, and whether it would form wasn't calculated. Every cell was relaxed as a bicrystal with guests at one of its two boundaries, whose grains could part and slide, and then between perfect crystals as the clean one was. The guests are an ordered array, and not a random one. The dilute guest had no moment over 0.1 μB, so no cell has spin.", "tests": "On 15 ordered grain boundaries in 11 conductors, 25 Å of each crystal in the slab changed the resistance by at most 0.5%. Relaxing a region about 10 Å thicker around each of those boundaries changed its resistance by at most 2%. As a second code, SIESTA with TBtrans repeated 200 of our smaller ordered boundaries in PBEsol, on the same structures and by the same formula. Of those, 95 had a guest, and 183 were drawn at random. It gave no result on 2 more. Our DFT code's whole resistance differed from SIESTA's by a median 1.3%, and by at most 20%. In seven null tests, in which the guest was the host's own atom in a shaken supercell, the resistance came within 1.5% of the clean boundary's, and our margin for a real change is twice that. Without the refined run, what the guests add in the main method moved by a median 0.2% of the clean boundary's resistance, and by at most 3%, in 51 cells of 19 cases. A null test at copper's coherent twin was then 3.6% off, so without that run the margin is 7% at a boundary that reflects under a tenth.", "lab_check": "We found no usable measurement of what a known amount of an impurity adds to a boundary's resistance. On elemental metals' clean boundaries this method missed its lab check, as in earlier studies, since real polycrystals resisted up to several times as much.", "the_dilute_site": {"about": "In r²SCAN, PBEsol and RPBE, on r²SCAN's structures, scaled to each method's lattice, at a fixed length and at 0 K. A negative energy favours the boundary over the guest's lowest such site in the bulk. In 20 tests, twice the area moved such an energy by about 0.04 eV on average (3 to 6% of the mean size), and by 0.2 eV at most. The lab check above isn't of these energies.", "sort": "in place of Si", "distance_from_the_boundary's_plane_A": 1.93, "segregation_energy_eV": {"r²SCAN": 0.05, "PBEsol": 0.07, "RPBE": 0.04}}, "by_coverage": [{"guests_per_nm2": 0.88, "guests'_spacing_along_their_rows_and_between_those_A": [11.2, 10.1], "doubts": ["Some of these results are doubtful; see the notes after them."], "results": {"r²SCAN": {"specific_resistance_fOhm_m2": 0.905, "conductance_per_fOhm_m2": 0.3938, "perfect_crystal's_ballistic_conductance_per_fOhm_m2": 0.612, "percent_of_channels_reflected": 35.7, "program's_estimate_of_the_k_sum's_error_in_the_conductance_percent": 0.6}, "PBEsol": {"specific_resistance_fOhm_m2": 0.865, "conductance_per_fOhm_m2": 0.4, "perfect_crystal's_ballistic_conductance_per_fOhm_m2": 0.611, "percent_of_channels_reflected": 34.6, "program's_estimate_of_the_k_sum's_error_in_the_conductance_percent": 0.7}, "LAK": {"specific_resistance_fOhm_m2": 0.898, "conductance_per_fOhm_m2": 0.3964, "perfect_crystal's_ballistic_conductance_per_fOhm_m2": 0.615, "percent_of_channels_reflected": 35.6, "program's_estimate_of_the_k_sum's_error_in_the_conductance_percent": 0.7}}, "clean_boundary's_specific_resistance_fOhm_m2": {"r²SCAN": 0.827, "PBEsol": 0.783, "LAK": 0.814}, "added_resistance_fOhm_m2": {"r²SCAN": 0.079, "PBEsol": 0.081, "LAK": 0.084}, "added_as_percent_of_the_clean": {"r²SCAN": 10, "PBEsol": 10, "LAK": 10}, "agreement": "All 3 methods with a value have it raise the resistance, by 10%.", "in_r²SCAN": {"guest's_neighbours_within_1.25_times_its_shortest_bonds_A": {"Ti": [2.46, 2.52, 2.68, 2.69, 2.72], "Si": [2.6, 2.81, 2.84, 2.84, 2.86]}, "widening_over_the_clean_boundary_A": 0.0, "grains'_slide_from_the_start_A": 0.0, "largest_change_in_a_distance_under_3.5_A_from_the_start_A": 0.01, "guest's_Bader_charge_e": -1.16}, "notes_on_the_results": {"doubts": ["In r²SCAN and PBEsol and LAK this cell or the clean one lacks the second, refined self-consistent run, so their difference is less sure."]}}, {"guests_per_nm2": 3.53, "guests'_spacing_along_their_rows_and_between_those_A": [4.8, 5.9], "doubts": ["Some of these results are doubtful; see the notes after them."], "results": {"r²SCAN": {"specific_resistance_fOhm_m2": 1.38, "conductance_per_fOhm_m2": 0.3314, "perfect_crystal's_ballistic_conductance_per_fOhm_m2": 0.611, "percent_of_channels_reflected": 45.8, "program's_estimate_of_the_k_sum's_error_in_the_conductance_percent": 0.6}, "PBEsol": {"specific_resistance_fOhm_m2": 1.32, "conductance_per_fOhm_m2": 0.3384, "perfect_crystal's_ballistic_conductance_per_fOhm_m2": 0.611, "percent_of_channels_reflected": 44.6, "program's_estimate_of_the_k_sum's_error_in_the_conductance_percent": 0.6}, "LAK": {"specific_resistance_fOhm_m2": 1.4, "conductance_per_fOhm_m2": 0.331, "perfect_crystal's_ballistic_conductance_per_fOhm_m2": 0.615, "percent_of_channels_reflected": 46.2, "program's_estimate_of_the_k_sum's_error_in_the_conductance_percent": 0.6}}, "clean_boundary's_specific_resistance_fOhm_m2": {"r²SCAN": 0.827, "PBEsol": 0.783, "LAK": 0.814}, "added_resistance_fOhm_m2": {"r²SCAN": 0.555, "PBEsol": 0.535, "LAK": 0.582}, "added_as_percent_of_the_clean": {"r²SCAN": 67, "PBEsol": 68, "LAK": 71}, "agreement": "All 3 methods with a value have it raise the resistance, by 67% to 71%.", "in_r²SCAN": {"guest's_neighbours_within_1.25_times_its_shortest_bonds_A": {"Ti": [2.46, 2.54, 2.7, 2.7, 2.77], "Si": [2.58, 2.77, 2.8, 2.83, 2.85]}, "widening_over_the_clean_boundary_A": 0.0, "grains'_slide_from_the_start_A": 0.02, "largest_change_in_a_distance_under_3.5_A_from_the_start_A": 0.08, "guest's_Bader_charge_e": -1.14}, "notes_on_the_results": {"doubts": ["In r²SCAN and PBEsol and LAK this cell or the clean one lacks the second, refined self-consistent run, so their difference is less sure."]}}], "the_boundary": {"about": "In r²SCAN, for the clean boundary in the periodic bicrystal. A bond joins unlike atoms within 3.47 Å. An atom is disturbed if its neighbours lie, as a root mean square, over a tenth of the shortest bond from their places in either grain.", "lattice_constants_A": [4.779, 8.228, 8.521], "energy_J_m2": 0.273, "excess_volume_A3_per_A2": 0.12, "repeat's_area_A2": 28.3, "the_boundary's_plane_is": "a mirror", "disturbed_atoms_per_nm2": 35.3, "net_bonds_missing_per_nm2": 0.0, "shortest_distances_A": {"bicrystal": {"Si–Si": 2.31, "Si–Ti": 2.48, "Ti–Ti": 3.18}, "bulk": {"Si–Si": 2.52, "Si–Ti": 2.55, "Ti–Ti": 3.19}}}, "structure_at_3.53_guests_per_nm2": {"guest's_place_among_the_atoms_between_counted_from_0": 15, "repeat_in_the_plane_A": [[4.7789, 0.0, 0.0], [0.0, 5.9227, 0.0]], "lower_crystal": {"fills_the_heights_below_A": 2.52, "vectors_A": [[-4.7789, 0.0, 0.0], [0.0, -5.9227, 0.0], [2.3894, 2.8576, 2.9596]], "atoms_A": [["Ti", 1.789, 4.336, 8.92], ["Ti", 0.595, 4.44, 5.961], ["Si", -0.6, 3.615, 2.039], ["Si", -0.6, 5.473, 3.963], ["Si", 0.595, 2.511, 3.963], ["Si", 0.595, 6.369, 7.959]]}, "atoms_between_A": [["Ti", 1.789, 4.542, 3.004], ["Ti", 2.986, 1.581, 3.002], ["Si", 4.177, 5.471, 3.964], ["Si", 0.591, 2.511, 3.959], ["Si", 2.995, 3.509, 4.998], ["Si", 1.782, 0.55, 4.983], ["Ti", 0.601, 4.434, 5.952], ["Ti", 4.193, 1.483, 5.977], ["Si", 1.797, 2.366, 6.894], ["Si", 2.966, 5.375, 6.9], ["Si", 4.105, 3.473, 7.88], ["Si", 0.621, 0.384, 7.883], ["Ti", 1.754, 4.274, 8.931], ["Ti", 3.038, 1.436, 8.981], ["Si", 4.255, 5.267, 9.892], ["S", 0.69, 2.248, 10.041], ["Si", 1.973, 0.155, 10.817], ["Si", 3.063, 3.408, 10.874], ["Ti", 4.19, 1.286, 11.911], ["Ti", 0.662, 4.182, 11.922], ["Si", 1.782, 0.322, 13.104], ["Si", 3.023, 3.255, 13.143], ["Si", 4.2, 5.275, 13.932], ["Si", 0.624, 2.312, 13.957], ["Ti", 1.802, 4.359, 14.975], ["Ti", 3.027, 1.381, 14.976], ["Si", 0.617, 0.456, 15.93], ["Si", 4.209, 3.419, 15.933], ["Si", 3.016, 5.369, 16.968], ["Si", 1.816, 2.409, 16.969], ["Ti", 4.208, 1.487, 17.918], ["Ti", 0.623, 4.449, 17.92], ["Si", 3.016, 3.516, 18.888], ["Si", 1.815, 0.557, 18.887], ["Si", 4.207, 5.482, 19.917], ["Si", 0.623, 2.52, 19.917], ["Ti", 3.013, 1.591, 20.882], ["Ti", 1.817, 4.552, 20.881]], "upper_crystal": {"fills_the_heights_above_A": 21.363, "vectors_A": [[4.7789, 0.0, 0.0], [0.0, 5.9227, 0.0], [-2.3894, -2.8576, 2.9596]], "atoms_A": [["Ti", 0.622, 4.451, 17.922], ["Ti", 1.816, 4.348, 14.962], ["Si", 3.011, 5.173, 11.041], ["Si", 3.011, 3.315, 12.965], ["Si", 1.816, 6.277, 12.965], ["Si", 1.816, 2.419, 16.96]]}}, "notes_on_the_results": {"doubts": ["In r²SCAN the guest hardly binds to this boundary, if at all, so it wouldn't gather there. Its site lies 1.9 Å from the plane."]}, "run_times": ["r²SCAN relaxation between two leads, in our DFT code (66 atoms): 9 s on one H200.", "r²SCAN relaxation of a bicrystal and its third vector, in our DFT code (192 atoms): 101 s on 32 vCPUs (AMD EPYC).", "r²SCAN relaxation of a bicrystal and its third vector, in our DFT code (192 atoms): 12 s on one H200.", "r²SCAN relaxation between two leads, in our DFT code (264 atoms): 27 s on one H100.", "r²SCAN transmission in our DFT code, 2 runs (98 to 392 atoms): 92 to 566 s each on one H100.", "PBEsol transmission in our DFT code, 2 runs (98 to 392 atoms): 80 to 665 s each on one H100.", "LAK transmission in our DFT code, 2 runs (98 to 392 atoms): 112 to 890 s each on one H100.", "r²SCAN transmission in our DFT code (98 atoms): 1,299 s on 32 vCPUs (Intel Xeon).", "PBEsol transmission in our DFT code (98 atoms): 476 s on 32 vCPUs (Intel Xeon).", "LAK transmission in our DFT code (98 atoms): 1,517 s on 32 vCPUs (Intel Xeon).", "r²SCAN relaxation of a bicrystal and its third vector, in our DFT code, 2 runs (48 atoms): 20 to 32 s each on 16 vCPUs (AMD EPYC).", "r²SCAN relaxation between two leads, in our DFT code (66 atoms): 50 s on 32 vCPUs (AMD EPYC)."]}